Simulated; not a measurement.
{"formula": "Co2PdPt6", "space_group": "C2/m", "property": "relaxed structure and formation energy", "method": {"name": "r²SCAN", "program": "dft", "known_error": "On magnetic metals in our tests, it missed measured formation enthalpies by 0.08 eV per atom and volumes by 2% on average. Its competing phases and elements may have used any of our builds. Put on one zero, their energies agreed within 0.13 meV per atom in nine of ten, but about one magnetic run in fifty ended in another state."}, "notes": ["A learned potential took the relaxation's first steps, and DFT finished it. No distortion of lower symmetry was looked for, except any that an order of spins or orbitals brings, so the crystal may be unstable against one.", "The values with spin–orbit coupling rest on a further run, with no atom moved and the spins started along c. All the others leave it out.", "The hull is built from a list of measured and predicted phases of these elements, in the same method. Most of those were relaxed by a learned potential and then loosely by DFT, which in a few left the potential's cell as it was.", "In our tests the cohesive energies of 22 transition metals missed by 0.4 eV per atom on average, and a compound carries its elements' errors in proportion.", "The states at the Fermi level are averaged over about 0.1 eV.", "A label such as Pt1 counts that element's sites, in the structure's order.", "The formation energy is relative to ferromagnetic fcc Co (lower in r²SCAN than its usual form), fcc Pd (ferromagnetic in r²SCAN, unlike the real metal; the moments lower that metal by about 10 meV per Pd atom) and fcc Pt.", "Our list of phases has no other structure of this formula, so none was compared.", "r²SCAN puts the magnetic metals Cr, Fe and Co too low in energy beside many of their compounds, so one that has been made can seem unstable, most of all where that element is among its competing phases. In our tests, the formation energies of CoSb, Co₂P, Zr₂Co, HfCo₂, FeGe, FeSi and Cr₃Si lay about 0.1 to 0.2 eV per atom above measured ones, but those of Pt's alloys with Cr or Fe (CrPt₃, FePt, FePt₃ and Fe₃Pt) lay about as far below.", "r²SCAN can give a metal moments that are too large, or that the real one lacks, and can choose the wrong order."], "values": {"formation_energy_eV_per_atom": -0.087, "energy_above_hull_meV_per_atom": 39, "cohesive_energy_eV_per_atom": 5.38, "band_gap_eV": 0.0, "states_at_fermi_level_per_eV_per_atom": 0.9, "unenhanced_sommerfeld_coefficient_mJ_per_K2_per_mol_of_atoms": 2.12, "density_g_per_cm3": 17.73, "volume_Å3_per_atom": 14.51, "magnetic_order": "ferromagnetic", "kind_of_order_is_decided_in_this_method": true, "net_moment_μB_per_formula_unit": 6.51, "formation_energy_with_spin_orbit_eV_per_atom": -0.077, "band_gap_with_spin_orbit_eV": 0.0, "states_at_fermi_level_with_spin_orbit_per_eV_per_atom": 0.92, "dimensions_of_bonding": 3, "is_polar": false, "nearest_neighbours_Å": {"Co–Pt": 2.7, "Pt–Pt": 2.7, "Pd–Pt": 2.71}, "neighbours": {"Co": "10 Pt at 2.70 to 2.75 Å and 2 Pd at 2.74 Å [cuboctahedron]", "Pd": "8 Pt (2 at 2.71 and 6 at 2.73 Å) and 4 Co at 2.74 Å [cuboctahedron]", "Pt1": "3 Co (1 at 2.70 and 2 at 2.75 Å), 1 Pd at 2.71 Å and 8 Pt at 2.72 to 2.80 Å [cuboctahedron]", "Pt2": "9 Pt at 2.70 to 2.80 Å and 3 Co (2 at 2.72 and 1 at 2.73 Å) [cuboctahedron]", "Pt3": "4 Co (1 at 2.71, 2 at 2.74 and 1 at 2.75 Å), 5 Pt (2 at 2.71, 2 at 2.72 and 1 at 2.77 Å) and 3 Pd at 2.73 Å [cuboctahedron]"}, "shortest_distances_of_other_pairs_Å": {"Co–Co": 3.87, "Pd–Pd": 3.87}, "lowest_mixture_of_other_formulas": [{"formula": "Co2PdPt9", "space_group": "P4/mmm", "share_of_atoms": 0.533, "formation_energy_eV_per_atom": -0.113, "structure_is_from": "Alexandria"}, {"formula": "CoPdPt2", "space_group": "P4/mmm", "share_of_atoms": 0.267, "formation_energy_eV_per_atom": -0.133, "structure_is_by_analogy": true}, {"formula": "CoPt2", "space_group": "I4/mmm", "share_of_atoms": 0.2, "formation_energy_eV_per_atom": -0.152, "structure_is_from": "Alexandria"}], "energy_above_that_mixture_meV_per_atom": 39}, "structure": {"cell": {"a": 8.659, "b": 3.874, "c": 8.214, "beta": 108.58}, "sites": [["Co", "4i", 0.332, 0, 0.778], ["Pd", "2a", 0, 0, 0], ["Pt", "4i", 0.0034, 0, 0.6716], ["Pt", "4i", 0.3297, 0, 0.4444], ["Pt", "4i", 0.3329, 0, 0.1083]], "relaxed_in": "r²SCAN", "before_relaxation": {"source": "a calculated one from the Alexandria database", "space_group": "C2/m", "cell": {"a": 8.718, "b": 3.895, "c": 8.251, "beta": 108.55}, "sites": [["Co", "4i", 0.3314, 0, 0.7763], ["Pd", "2a", 0, 0, 0], ["Pt", "4i", 0.0026, 0, 0.6722], ["Pt", "4i", 0.3293, 0, 0.4431], ["Pt", "4i", 0.3324, 0, 0.1085]]}}, "run_times": {"relaxation_and_ground_state": ["The learned potential PET-OMat, first guess at the structure, which DFT may not use (9 atoms): 13 s on 4 vCPUs (AMD EPYC).", "r²SCAN single point, 2 runs (9 atoms): 16 s (72 k-points, spin-polarised) and 18 s (320 k-points, light settings) on 4 vCPUs (AMD EPYC).", "r²SCAN single point, 19 runs (spin-polarised): from 11 s (9 atoms, 320 k-points, light settings) to 3.0 min (36 atoms, 128 k-points, light settings) on 16 vCPUs (AMD EPYC), summing to 12 min.", "r²SCAN relaxation, 2 runs (spin-polarised, 5 steps): 23 s (9 atoms, 300 k-points) and 31 s (18 atoms, 150 k-points) on 16 vCPUs (AMD EPYC).", "r²SCAN single point with band energies (9 atoms, 675 k-points, bands at 482 k-points, spin-polarised): 47 s on 16 vCPUs (AMD EPYC).", "r²SCAN single point with density of states (9 atoms, 144 k-points, 1,152-point k-mesh for the density of states, spin-polarised): 22 s on 16 vCPUs (AMD EPYC).", "r²SCAN+SOC single point with density of states (9 atoms, 144 k-points, 1,152-point k-mesh for the density of states): 51 s on 16 vCPUs (AMD EPYC).", "Together these used 4.1 vCPU-hours."]}}